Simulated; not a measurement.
{"formula": "Sr3RhO6", "space_group": "C2/m", "property": "orbital make-up of the electronic states", "method": {"name": "r²SCAN, with Löwdin's projections of the states", "program": "our DFT code", "known_error": "In our tests on 61 crystals, our DFT code and VASP agreed within 0.05 eV on a centre and 1 point on a share nine times in ten, but another choice of orbitals often changes a share by 10 to 60% of itself, and typically moves a centre by 0.1 eV, or by 0.3 for an early metal's d and 0.7 for a metal's p."}, "notes": ["Our DFT code projects the states on free atoms' orbitals, made orthogonal by Löwdin's method, and our own script averages over energy, so counts and shares are approximate.", "A shell's centre is the mean energy of the middle 80% of its filled states, over all its element's atoms, and its marks are the means around their 10% and 90% points. Its count includes its share of the bonds, so a formally empty shell has one too.", "What a shell has below the lowest energy that is counted, as in the 2s bands of N, O and F, is left out, so its count can be short.", "Energies are from the valence-band top, and states are counted down to −12 eV. A shell may have gaps between its marks, so its centre is a mean and needn't be a level. Weight in a distant band can pull a mark far out, and the centre too.", "The shares of the highest filled and the lowest empty state are means over any states that are degenerate with them. Those within 0.3 eV can differ, since a flatter band nearby can outweigh that state.", "The rest of the states lies in shells that aren't named, such as most elements' outer s, or in no orbital, as between the atoms. Most metals' empty p shells aren't projected on, so their neighbours' counts and shares take in part of that weight.", "The empty d shell of Sr is projected on for the shares, and not for the counts.", "The d shell of Sr is wide enough to take in part of the neighbours' states, so its weight in the filled states can be too high.", "The remaining notes are on the crystal's structure and ground state.", "r²SCAN can choose the wrong magnetic order, or give one to a crystal that really has none."], "caution": "The crystal's structure or ground state is in some doubt; see the notes after the results.", "structure": {"cell": {"a": 9.997, "b": 5.842, "c": 5.994, "beta": 123.18}, "sites": [["Sr", "2a", 0, 0, 0], ["Sr", "4i", 0.2421, 0, 0.7216], ["Rh", "2d", 0, 0.5, 0.5], ["O", "4i", 0.2867, 0, 0.1835], ["O", "8j", 0.0617, 0.2689, 0.344]], "relaxed_in": "r²SCAN", "starting_structure": "a calculated one from the Alexandria database"}, "values": {"filled_shells": {"Rh 4d": {"electrons_per_atom": 6.4, "centre_eV": -4.77, "lower_mark_eV": -5.7, "upper_mark_eV": -1.1}, "O 2p": {"electrons_per_atom": 5.0, "centre_eV": -1.82, "lower_mark_eV": -4.7, "upper_mark_eV": -0.4}}, "shares_within_0.3_eV_of_the_valence_band_top_percent": {"O 2p": 87, "Rh 4d": 7, "Sr 4d": 3, "the rest": 2}, "shares_within_0.3_eV_of_the_conduction_band_bottom_percent": {"Rh 4d": 47, "O 2p": 43, "Sr 4d": 7, "the rest": 3}, "shares_of_the_highest_filled_state_percent": {"O 2p": 92, "Rh 4d": 4, "Sr 4d": 1, "the rest": 2}, "shares_of_the_lowest_empty_state_percent": {"Rh 4d": 50, "O 2p": 36, "Sr 4d": 12, "the rest": 3}}, "ground_state": {"method": "r²SCAN", "program": "our DFT code", "energy_above_hull_meV_per_atom": 36, "magnetic_order": "antiferromagnetic"}, "notes_on_the_results": {"notes": ["The remaining notes are on the crystal's structure and ground state.", "Without a U, the gap in r²SCAN of a compound with moments on an open d shell can be several times too narrow.", "The ground state leaves out spin–orbit coupling, which is strong on Rh, and can change or remove the moments, and with them the order and any gap."]}, "run_times": {"this_property": ["Our DFT code, r²SCAN single point with density of states, 2 runs (20 atoms, 100 k-points, 630-point k-mesh for the density of states, spin-polarised): 1.8 to 1.9 min each on 16 vCPUs (AMD EPYC).", "Of these, the runs added for the analysis of the shells (methods run: r²SCAN) used 30 vCPU-minutes.", "Of these, the runs added for the analysis of the band edges (methods run: r²SCAN) used 29 vCPU-minutes.", "A calculation may also rest on runs that weren't added for it."]}}